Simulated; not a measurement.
{"formula": "SrSi2B2O8", "space_group": "Pnma", "property": "large polarons", "method": {"name": "r²SCAN, by Fröhlich's model and Feynman's solution of it, from the band masses, the Born charges and the vibrations at Γ", "program": "dft", "known_error": "In our tests on six simple semiconductors and halides, the electrons' coupling lay within 20% of the value that follows from measurements in five (listed by Devreese, arXiv:cond-mat/0004497) and was half of it in CuCl (whose measured phonon we took from memory), and holes, edges of d or f bands and compounds of Pb, Bi or Po weren't tested."}, "notes": ["Masses are in electron masses, at the polar phonons' energy from each band edge, and α is the Fröhlich coupling. The model leaves out short-range forces, which can trap a carrier whatever its α.", "Here k is in the reciprocal vectors of the cell that is given.", "The remaining notes are on the crystal's structure and ground state.", "The gap in r²SCAN is typically 20 to 30% too narrow, by our tests."], "structure": {"cell": {"a": 8.154, "b": 7.93, "c": 8.94}, "sites": [["Sr", "4c", 0.1127, 0.25, 0.0786], ["Si", "8d", 0.0611, 0.059, 0.6914], ["B", "8d", 0.235, 0.0819, 0.4158], ["O", "4c", 0.3048, 0.25, 0.4124], ["O", "4c", 0.4924, 0.25, 0.8268], ["O", "8d", 0.0895, 0.0726, 0.3213], ["O", "8d", 0.1344, 0.0359, 0.8594], ["O", "8d", 0.2007, 0.0176, 0.568]], "relaxed_in": "r²SCAN", "starting_structure": "a measured one from the Crystallography Open Database"}, "values": {"electron_frohlich_coupling": 2.38, "electron_polaron_binding_meV": 184, "electron_polaron_mass_m_e": 0.84, "hole_frohlich_coupling": 14.1, "hole_polaron_binding_meV": null, "hole_polaron_mass_m_e": null, "mean_longitudinal_polar_phonon_meV": 75}, "ground_state": {"method": "r²SCAN", "program": "dft", "energy_above_hull_meV_per_atom": 0, "magnetic_order": "none"}, "notes_on_the_results": {"notes": ["ε∞ is 2.67 and ε₀ is 6.62, and 1/ε∞ − 1/ε₀, as a mean over directions, is 0.224. The longitudinal polar modes that screen most lie between 22 and 150 meV. One mean stands for them only roughly.", "Electrons, at Γ: the conductivity mass is 0.53, and α uses ⟨√m⟩² = 0.53. Summed over the polar modes, α is 2.38, and with a mean phonon of 75 meV the length √(ħ/2mω) is 9.8 Å. The polaron is bound by 184 meV, and its mass is 0.84.", "Holes, at the zone-boundary point k = (0, 0, 0.5): the conductivity mass is 16, and α uses ⟨√m⟩² = 19, over 2 bands. Summed over the polar modes, α is 14.11, and with a mean phonon of 76 meV the length √(ħ/2mω) is 1.6 Å. The polaron is bound by 1810 meV, and its mass is 18000. With the band's anisotropy, the coupling is taken to add to the polaron's mass as α = 16.16 would in a round band. The bands' mixing, which is left out, would make the polaron heavier. By direction and band, the masses run from about 10 to 140 or more, so one mass stands for them only roughly. The polaron's binding and mass count as no value, since so strongly coupled a carrier may well trap itself and hop, which a large polaron's model doesn't describe."]}, "run_times": {"this_property": ["r²SCAN DFPT Γ-point phonons, permittivity and Born charges with their ground state (52 atoms, 3×3×3 k-mesh, further k-points of its own for the field's response): 3.0 min on 16 vCPUs (AMD EPYC).", "r²SCAN single point with band energies, 2 runs (52 atoms, 3×3×3 k-mesh, bands at 56 k-points): 28 to 35 s each on 16 vCPUs (AMD EPYC).", "Together these used 64 vCPU-minutes."]}}